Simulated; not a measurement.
{"formula": "Ba", "space_group": "Im-3m", "property": "relaxed structure and ground state", "method": {"name": "BLYP", "program": "dft", "in_general": "The crystal is relaxed with density functional theory in a plane-wave PAW code, using BLYP, a GGA functional, with spin. DFT starts from a learned potential's guess (PET-MAD or PET-OMat) where that lies near the starting structure, and from the starting structure too where the guess goes far. A few collinear magnetic orders are tried wherever a moment survives, and the relaxation keeps the starting symmetry unless such an order lowers it. All this is at 0 K, for perfectly ordered crystals, without zero-point energy, spin–orbit coupling, a Hubbard U or long-range dispersion forces."}, "structure": {"cell": {"a": 5.102}, "sites": [["Ba", "2a", 0, 0, 0]], "relaxed_in": "BLYP", "starting_structure": "a measured one from the Crystallography Open Database", "before_relaxation": {"space_group": "Im-3m", "cell": {"a": 5.025}, "sites": [["Ba", "2a", 0, 0, 0]]}}, "values": {"volume_Å3_per_atom": 66.4, "density_g_per_cm3": 3.43, "formation_energy_eV_per_atom": 0.0, "band_gap_eV": 0.0, "magnetic_order": "none"}, "measured": ["Measured at 300 K: a = 5.025 Å (Wyckoff, Crystal Structures, volume 1, 1963; COD 9008529). The relaxed volume is 4.7% larger."], "notes_on_the_results": {"notes": ["Relaxed Ba: space group Im-3m, 1 atom in the primitive cell, 66.40 Å³ per atom, 3.43 g/cm³", "Neighbours: Ba has 14 Ba (8 at 4.42 and 6 at 5.10 Å).", "Formation energy: 0.000 eV per atom, from bcc Ba (space group Im-3m).", "Magnetism: no moments survive from a start with parallel spins.", "Band gap (BLYP): none, so it is a metal. The density of states at the Fermi level, averaged over about 0.1 eV, is 1.28 per eV per atom."]}, "run_times": {"this_calculation": ["BLYP single point (1 atom, 6×6×6 k-mesh, spin-polarised): 1 s on 4 vCPUs (AMD EPYC).", "BLYP relaxation, 2 runs (1 atom): 4 s (12×12×12 k-mesh, 5 steps) and 5 s (15×15×15 k-mesh, 4 steps) on 4 vCPUs (AMD EPYC).", "BLYP single point with band energies (1 atom, 9×9×9 k-mesh, bands at 132 k-points): 1 s on 4 vCPUs (AMD EPYC).", "Together these used 44 vCPU-seconds."]}}